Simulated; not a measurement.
{"formula": "K2SrBe2Cl8", "space_group": "R-3m", "property": "orbital make-up of the electronic states", "method": {"name": "r²SCAN, with Löwdin's projections of the states", "program": "our DFT code", "known_error": "In our tests on 61 crystals, our DFT code and VASP agreed within 0.05 eV on a centre and 1 point on a share nine times in ten, but another choice of orbitals often changes a share by 10 to 60% of itself, and typically moves a centre by 0.1 eV, or by 0.3 for an early metal's d and 0.7 for a metal's p."}, "notes": ["Our DFT code projects the states on free atoms' orbitals, made orthogonal by Löwdin's method, and our own script averages over energy, so counts and shares are approximate.", "A shell's centre is the mean energy of the middle 80% of its filled states, over all its element's atoms, and its marks are the means around their 10% and 90% points. Its count includes its share of the bonds, so a formally empty shell has one too.", "Energies are from the valence-band top, and states are counted down to −17 eV. A shell may have gaps between its marks, so its centre is a mean and needn't be a level. Weight in a distant band can pull a mark far out, and the centre too.", "The shares of the highest filled and the lowest empty state are means over any states that are degenerate with them. Those within 0.3 eV can differ, since a flatter band nearby can outweigh that state.", "The empty d shell of Sr is projected on for the shares, and not for the counts.", "The d shell of Sr is wide enough to take in part of the neighbours' states, so its weight in the filled states can be too high.", "The remaining notes are on the crystal's structure and ground state.", "The gap of a halide in r²SCAN is typically 25 to 35% too narrow, by our tests."], "caution": "Some of these results are doubtful; see the notes after them.", "values": {"filled_shells": {"K 3p": {"electrons_per_atom": 6.0, "centre_eV": -11.47, "lower_mark_eV": -11.5, "upper_mark_eV": -11.4}, "Cl 3p": {"electrons_per_atom": 5.6, "centre_eV": -1.35, "lower_mark_eV": -3.1, "upper_mark_eV": -0.3}}, "shares_within_0.3_eV_of_the_valence_band_top_percent": {"Cl 3p": 99, "the rest": 1}, "shares_within_0.3_eV_of_the_conduction_band_bottom_percent": {"Sr 4d": 36, "Cl 3p": 2, "the rest": 62}, "shares_of_the_highest_filled_state_percent": {"Cl 3p": 100}, "shares_of_the_lowest_empty_state_percent": {"Sr 4d": 32, "Cl 3p": 1, "the rest": 68}}, "structure": {"cell": {"a": 6.676, "c": 24.791}, "sites": [["K", "6c", 0, 0, 0.2015], ["Sr", "3a", 0, 0, 0], ["Be", "6c", 0, 0, 0.4015], ["Cl", "6c", 0, 0, 0.3212], ["Cl", "18h", 0.1649, 0.8351, 0.5709]], "relaxed_in": "r²SCAN", "starting_structure": "a calculated one from the Open Quantum Materials Database"}, "ground_state": {"method": "r²SCAN", "program": "our DFT code", "energy_above_hull_meV_per_atom": 19, "magnetic_order": "none"}, "notes_on_the_results": {"notes": ["The highest energy at which K 3p holds most of the states is −11.38 eV, and the next band begins 7.15 eV above that.", "The rest of the states lies in shells that aren't named, such as most elements' outer s, or in no orbital, as between the atoms. At the conduction-band bottom it is so large that the named shells are a poor description. Most metals' empty p shells aren't projected on, so their neighbours' counts and shares take in part of that weight."]}, "run_times": {"this_property": ["Our DFT code, r²SCAN single point with density of states, 2 runs (13 atoms, 5×5×5 k-mesh, 10×10×10 k-mesh for the density of states): 18 to 21 s each on 16 vCPUs (Intel Xeon).", "Of these, the runs added for the analysis of the shells (methods run: r²SCAN) used 5.6 vCPU-minutes.", "Of these, the runs added for the analysis of the band edges (methods run: r²SCAN) used 4.8 vCPU-minutes.", "A calculation may also rest on runs that weren't added for it."]}}